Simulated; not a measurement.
{"series": "Wet etching by HF, with 3 further water molecules: Si(SiH₃)–H, with H or OH on the centre", "what_changes": "the number of OH groups on the centre", "about": "These values are gathered from the members' own records, and the series may have further members that aren't given here. A pair of members is compared in the methods that have both. The methods disagree on it if two put it in opposite orders, each by more than any stated margin, and it's otherwise too close to tell if one is within that margin. Signs are counted likewise. A percentage is null where the mean size is within the margin. Agreement between methods doesn't show that they're right.", "quantities": [{"quantity": "the free-energy barrier at 25 °C, in kJ/mol, as the largest rise from the separate reactants, their complex or an intermediate", "methods_and_checks": ["Each cluster is a free molecule, whose name gives the bond that breaks after a dash, or as atoms 1 and 2 of its SMILES, and one step's rate isn't a film's etch rate. The functionals' values are def2-TZVPD single points by PySCF 2.15.1, in SMD water unless another continuum is named, on B3LYP-D4's structures, which a learned potential proposed, and with B3LYP-D4's vibrations. Any CCSD(T) is Psi4 1.11's DLPNO, with MP2's correction to the basis limit and ωB97M-V's solvation. The separate reactants are the cluster alone, and the etchant with its waters, each at 1 mol/L but for water, which is pure. Every method's barrier is along the path whose top is the lowest found by ωB97M-V, though it may start from a minimum beside that path, and every method's highest free energy is on that same path, which needn't be the lowest by the other methods. These calculations missed their check against measurements. ωB97M-V's barriers are 13 kJ/mol (17%) off on average for molecules in water, and order 49 of 53 clearly different pairs rightly, but its differences are about as far off as the measured ones are large. Against films' etch rates it's 27 kJ/mol (30%) off for Si, Ge and their compounds, and 44 (54%) too low for metals' oxides. It orders only 24 of 35 clear pairs of films rightly, and wrongly makes nitride faster than silica in dilute HF, and Ge slower than Si in H₂O₂."], "members": [{"member": "SiH₂(SiH₃)–H", "note": "Direct.", "ωB97M-V": 89.5, "PBE0-D3(BJ)": 85.9, "r²SCAN-D4": 76.4, "LC-ωPBE-D3(BJ)": 90.6, "CCSD(T)": 102.4, "ωB97M-V in C-PCM": 96.3}, {"member": "SiH(SiH₃)(OH)–H", "note": "Associative.", "ωB97M-V": 64.3, "PBE0-D3(BJ)": 56.2, "r²SCAN-D4": 47.6, "LC-ωPBE-D3(BJ)": 66.5, "CCSD(T)": 73.2, "ωB97M-V in C-PCM": 68.9}, {"member": "Si(SiH₃)(OH)₂–H", "note": "Associative.", "ωB97M-V": 64.4, "PBE0-D3(BJ)": 55.8, "r²SCAN-D4": 46.7, "LC-ωPBE-D3(BJ)": 68.3, "CCSD(T)": 71.7, "ωB97M-V in C-PCM": 66.1}], "agreement": {"margin": 4.0, "all methods": {"on_each_member's_sign": {"agree": 3, "disagree": 0}, "on_each_pair's_order": {"agree": 2, "disagree": 0, "too_close_to_tell": 1}}, "PBE0-D3(BJ) against ωB97M-V": {"on_each_member's_sign": {"agree": 3, "disagree": 0}, "on_each_pair's_order": {"agree": 2, "disagree": 0, "too_close_to_tell": 1}, "mean_difference": -6.77, "mean_absolute_difference_as_percent_of_the_mean_size": 9.3, "mean_absolute_difference_in_changes_between_members_as_percent_of_their_mean_size": 19.8}, "r²SCAN-D4 against ωB97M-V": {"on_each_member's_sign": {"agree": 3, "disagree": 0}, "on_each_pair's_order": {"agree": 2, "disagree": 0, "too_close_to_tell": 1}, "mean_difference": -15.8, "mean_absolute_difference_as_percent_of_the_mean_size": 21.8, "mean_absolute_difference_in_changes_between_members_as_percent_of_their_mean_size": 18.3}, "LC-ωPBE-D3(BJ) against ωB97M-V": {"on_each_member's_sign": {"agree": 3, "disagree": 0}, "on_each_pair's_order": {"agree": 2, "disagree": 0, "too_close_to_tell": 1}, "mean_difference": 2.4, "mean_absolute_difference_as_percent_of_the_mean_size": 3.3, "mean_absolute_difference_in_changes_between_members_as_percent_of_their_mean_size": 11.1}, "CCSD(T) against ωB97M-V": {"on_each_member's_sign": {"agree": 3, "disagree": 0}, "on_each_pair's_order": {"agree": 2, "disagree": 0, "too_close_to_tell": 1}, "mean_difference": 9.7, "mean_absolute_difference_as_percent_of_the_mean_size": 13.3, "mean_absolute_difference_in_changes_between_members_as_percent_of_their_mean_size": 22.2}, "ωB97M-V in C-PCM against ωB97M-V": {"on_each_member's_sign": {"agree": 3, "disagree": 0}, "on_each_pair's_order": {"agree": 2, "disagree": 0, "too_close_to_tell": 1}, "mean_difference": 4.37, "mean_absolute_difference_as_percent_of_the_mean_size": 6.0, "mean_absolute_difference_in_changes_between_members_as_percent_of_their_mean_size": 20.2}}}, {"quantity": "the path's highest free energy above the separate reactants at 25 °C, in kJ/mol", "methods_and_checks": ["Each cluster is a free molecule, whose name gives the bond that breaks after a dash, or as atoms 1 and 2 of its SMILES, and one step's rate isn't a film's etch rate. The functionals' values are def2-TZVPD single points by PySCF 2.15.1, in SMD water unless another continuum is named, on B3LYP-D4's structures, which a learned potential proposed, and with B3LYP-D4's vibrations. Any CCSD(T) is Psi4 1.11's DLPNO, with MP2's correction to the basis limit and ωB97M-V's solvation. The separate reactants are the cluster alone, and the etchant with its waters, each at 1 mol/L but for water, which is pure. Every method's barrier is along the path whose top is the lowest found by ωB97M-V, though it may start from a minimum beside that path, and every method's highest free energy is on that same path, which needn't be the lowest by the other methods. These calculations missed their check against measurements. ωB97M-V's barriers are 13 kJ/mol (17%) off on average for molecules in water, and order 49 of 53 clearly different pairs rightly, but its differences are about as far off as the measured ones are large. Against films' etch rates it's 27 kJ/mol (30%) off for Si, Ge and their compounds, and 44 (54%) too low for metals' oxides. It orders only 24 of 35 clear pairs of films rightly, and wrongly makes nitride faster than silica in dilute HF, and Ge slower than Si in H₂O₂."], "members": [{"member": "SiH₂(SiH₃)–H", "ωB97M-V": 89.5, "PBE0-D3(BJ)": 85.9, "r²SCAN-D4": 76.4, "LC-ωPBE-D3(BJ)": 90.6, "CCSD(T)": 102.4, "ωB97M-V in C-PCM": 96.3}, {"member": "SiH(SiH₃)(OH)–H", "ωB97M-V": 64.3, "PBE0-D3(BJ)": 56.2, "r²SCAN-D4": 47.6, "LC-ωPBE-D3(BJ)": 66.5, "CCSD(T)": 73.2, "ωB97M-V in C-PCM": 68.9}, {"member": "Si(SiH₃)(OH)₂–H", "ωB97M-V": 64.4, "PBE0-D3(BJ)": 55.8, "r²SCAN-D4": 46.7, "LC-ωPBE-D3(BJ)": 68.3, "CCSD(T)": 71.7, "ωB97M-V in C-PCM": 66.1}], "agreement": {"margin": 4.0, "all methods": {"on_each_member's_sign": {"agree": 3, "disagree": 0}, "on_each_pair's_order": {"agree": 2, "disagree": 0, "too_close_to_tell": 1}}, "PBE0-D3(BJ) against ωB97M-V": {"on_each_member's_sign": {"agree": 3, "disagree": 0}, "on_each_pair's_order": {"agree": 2, "disagree": 0, "too_close_to_tell": 1}, "mean_difference": -6.77, "mean_absolute_difference_as_percent_of_the_mean_size": 9.3, "mean_absolute_difference_in_changes_between_members_as_percent_of_their_mean_size": 19.8}, "r²SCAN-D4 against ωB97M-V": {"on_each_member's_sign": {"agree": 3, "disagree": 0}, "on_each_pair's_order": {"agree": 2, "disagree": 0, "too_close_to_tell": 1}, "mean_difference": -15.8, "mean_absolute_difference_as_percent_of_the_mean_size": 21.8, "mean_absolute_difference_in_changes_between_members_as_percent_of_their_mean_size": 18.3}, "LC-ωPBE-D3(BJ) against ωB97M-V": {"on_each_member's_sign": {"agree": 3, "disagree": 0}, "on_each_pair's_order": {"agree": 2, "disagree": 0, "too_close_to_tell": 1}, "mean_difference": 2.4, "mean_absolute_difference_as_percent_of_the_mean_size": 3.3, "mean_absolute_difference_in_changes_between_members_as_percent_of_their_mean_size": 11.1}, "CCSD(T) against ωB97M-V": {"on_each_member's_sign": {"agree": 3, "disagree": 0}, "on_each_pair's_order": {"agree": 2, "disagree": 0, "too_close_to_tell": 1}, "mean_difference": 9.7, "mean_absolute_difference_as_percent_of_the_mean_size": 13.3, "mean_absolute_difference_in_changes_between_members_as_percent_of_their_mean_size": 22.2}, "ωB97M-V in C-PCM against ωB97M-V": {"on_each_member's_sign": {"agree": 3, "disagree": 0}, "on_each_pair's_order": {"agree": 2, "disagree": 0, "too_close_to_tell": 1}, "mean_difference": 4.37, "mean_absolute_difference_as_percent_of_the_mean_size": 6.0, "mean_absolute_difference_in_changes_between_members_as_percent_of_their_mean_size": 20.2}}}, {"quantity": "the free energy of the whole reaction with the neutral reagent, between separate molecules with no explicit water at 25 °C, in kJ/mol", "methods_and_checks": ["Each cluster is a free molecule, whose name gives the bond that breaks after a dash, or as atoms 1 and 2 of its SMILES, and one step's rate isn't a film's etch rate. The functionals' values are def2-TZVPD single points by PySCF 2.15.1, in SMD water unless another continuum is named, on B3LYP-D4's structures, which a learned potential proposed, and with B3LYP-D4's vibrations. Any CCSD(T) is Psi4 1.11's DLPNO, with MP2's correction to the basis limit and ωB97M-V's solvation. The separate reactants are the cluster alone, and the etchant with its waters, each at 1 mol/L but for water, which is pure.", "Against eight measured equilibria, ωB97M-V's net reactions are 28 kJ/mol (109%) too favourable for the four in which HF replaces a borate's OH, and 6 (47%) off on average for the rest.", "Against the NBS tables (Wagman et al., J. Phys. Chem. Ref. Data 11, Suppl. 2, 1982), ωB97M-V in SMD hydrates a lone HF 14 kJ/mol (43%) too weakly, and a water 4 kJ/mol (16%) too strongly, which by itself makes the side with HF too high."], "members": [{"member": "SiH₂(SiH₃)–H", "ωB97M-V": -80.7, "PBE0-D3(BJ)": -71.2, "r²SCAN-D4": -85.2, "LC-ωPBE-D3(BJ)": -75.5, "CCSD(T)": -79.2, "ωB97M-V in C-PCM": -85.2}, {"member": "SiH(SiH₃)(OH)–H", "ωB97M-V": -113.0, "PBE0-D3(BJ)": -104.0, "r²SCAN-D4": -119.8, "LC-ωPBE-D3(BJ)": -107.6, "CCSD(T)": -111.3, "ωB97M-V in C-PCM": -117.6}, {"member": "Si(SiH₃)(OH)₂–H", "ωB97M-V": -126.9, "PBE0-D3(BJ)": -117.9, "r²SCAN-D4": -134.8, "LC-ωPBE-D3(BJ)": -121.4, "CCSD(T)": -125.4, "ωB97M-V in C-PCM": -131.7}], "agreement": {"margin": 4.0, "all methods": {"on_each_member's_sign": {"agree": 3, "disagree": 0}, "on_each_pair's_order": {"agree": 3, "disagree": 0}}, "PBE0-D3(BJ) against ωB97M-V": {"on_each_member's_sign": {"agree": 3, "disagree": 0}, "on_each_pair's_order": {"agree": 3, "disagree": 0}, "mean_difference": 9.17, "mean_absolute_difference_as_percent_of_the_mean_size": 8.6, "mean_absolute_difference_in_changes_between_members_as_percent_of_their_mean_size": 1.1}, "r²SCAN-D4 against ωB97M-V": {"on_each_member's_sign": {"agree": 3, "disagree": 0}, "on_each_pair's_order": {"agree": 3, "disagree": 0}, "mean_difference": -6.4, "mean_absolute_difference_as_percent_of_the_mean_size": 6.0, "mean_absolute_difference_in_changes_between_members_as_percent_of_their_mean_size": 7.4}, "LC-ωPBE-D3(BJ) against ωB97M-V": {"on_each_member's_sign": {"agree": 3, "disagree": 0}, "on_each_pair's_order": {"agree": 3, "disagree": 0}, "mean_difference": 5.37, "mean_absolute_difference_as_percent_of_the_mean_size": 5.0, "mean_absolute_difference_in_changes_between_members_as_percent_of_their_mean_size": 0.6}, "CCSD(T) against ωB97M-V": {"on_each_member's_sign": {"agree": 3, "disagree": 0}, "on_each_pair's_order": {"agree": 3, "disagree": 0}, "mean_difference": 1.57, "mean_absolute_difference_as_percent_of_the_mean_size": 1.5, "mean_absolute_difference_in_changes_between_members_as_percent_of_their_mean_size": 0.4}, "ωB97M-V in C-PCM against ωB97M-V": {"on_each_member's_sign": {"agree": 3, "disagree": 0}, "on_each_pair's_order": {"agree": 3, "disagree": 0}, "mean_difference": -4.63, "mean_absolute_difference_as_percent_of_the_mean_size": 4.3, "mean_absolute_difference_in_changes_between_members_as_percent_of_their_mean_size": 0.6}}}]}